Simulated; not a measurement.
{"series": "Ru(CH3)Cl(CO)3*, on the clean faces of conductors", "what_changes": "the face", "about": "These values are gathered from the members' own records, and the series may have further members that aren't given here. A pair of members is compared in the methods that have both. The methods disagree on it if two put it in opposite orders, each by more than any stated margin, and it's otherwise too close to tell if one is within that margin. Signs are counted likewise. A percentage is null where the mean size is within the margin. Agreement between methods doesn't show that they're right.", "quantities": [{"quantity": "the energy of Ru(solid) + 4 CH4(g) + 3 H2O(g) + HCl(g) → Ru(CH3)Cl(CO)3* + 10 H2(g), in eV", "methods_and_checks": ["Plane-wave PAW DFT. rev-vdW-DF2 made the structures and vibrations, from starts that learned potentials proposed, and r²SCAN+rVV10, optB88-vdW and RPBE are single points on those structures. optB88-vdW is close kin to rev-vdW-DF2, so their agreement shows little, and RPBE has no dispersion, so it binds large fragments too weakly. A star marks what is adsorbed. Each fragment is alone in its cell on a clean face, where a film that grows is crowded and rough. Energies are electronic, with no zero-point energy unless they say so. Against 9 binding energies of H, O and small molecules on Ru, Rh and Ir, derived from measurements, the mean absolute error was 0.33 eV (29% of the mean size) in rev-vdW-DF2, 0.49 (43%) in r²SCAN+rVV10, 0.33 (29%) in optB88-vdW and 0.29 (25%) in RPBE. In rev-vdW-DF2, all of them were too strong. RPBE's error is mostly that of NH₃ and two alkanes, which it binds too weakly or not at all. In rev-vdW-DF2, 7 differences between them of over 0.2 eV (0.61 on average) were 25% off, and 100% had the right sign. So rev-vdW-DF2 missed our pass mark (0.2 eV and 25%, with differences under 50% off and 85% right in sign). Trends between faces are barely tested. No measured case had a halogen, a precursor or a large ligand, or was on Mo or a compound. In all 26 whole reactions that were checked against tabulated enthalpies (of metal halides, carbonyls and RuO₄), all four methods put the way from the gaseous precursor to the film too far uphill, by a mean 1.6 to 1.9 eV a molecule (47% to 57% of the mean size). Their spread doesn't show this error, and how it's shared among the steps is unknown."], "members": [{"member": "Ru(0001)", "note": "It has a ligand that touches its Ru only by another atom than the usual C, which is 2.68 Å away.", "rev-vdW-DF2": 2.86, "r²SCAN+rVV10": 3.15, "optB88-vdW": 2.58, "RPBE": 5.17}, {"member": "RuAl(100)", "note": "In DFT 2 of its 5 starts didn't stay whole, and the lowest of those became Ru(CH3)(CO)3* + Cl*, so this minimum may be a high and short-lived one, whose energy is no guide to how strongly the face binds it.", "rev-vdW-DF2": 3.78, "r²SCAN+rVV10": 4.53, "optB88-vdW": 3.25, "RPBE": 5.17}, {"member": "RuAl(110)", "rev-vdW-DF2": 2.15, "r²SCAN+rVV10": 2.25, "optB88-vdW": 2.04, "RPBE": 4.57}], "agreement": {"margin": 0.05, "all methods but RPBE": {"on_each_member's_sign": {"agree": 3, "disagree": 0}, "on_each_pair's_order": {"agree": 3, "disagree": 0}}, "all methods": {"on_each_member's_sign": {"agree": 3, "disagree": 0}, "on_each_pair's_order": {"agree": 2, "disagree": 0, "too_close_to_tell": 1}}, "r²SCAN+rVV10 against rev-vdW-DF2": {"on_each_member's_sign": {"agree": 3, "disagree": 0}, "on_each_pair's_order": {"agree": 3, "disagree": 0}, "mean_difference": 0.38, "mean_absolute_difference_as_percent_of_the_mean_size": 13.0, "mean_absolute_difference_in_changes_between_members_as_percent_of_their_mean_size": 39.9}, "optB88-vdW against rev-vdW-DF2": {"on_each_member's_sign": {"agree": 3, "disagree": 0}, "on_each_pair's_order": {"agree": 3, "disagree": 0}, "mean_difference": -0.307, "mean_absolute_difference_as_percent_of_the_mean_size": 10.5, "mean_absolute_difference_in_changes_between_members_as_percent_of_their_mean_size": 25.8}, "RPBE against rev-vdW-DF2": {"on_each_member's_sign": {"agree": 3, "disagree": 0}, "on_each_pair's_order": {"agree": 2, "disagree": 0, "too_close_to_tell": 1}, "mean_difference": 2.04, "mean_absolute_difference_as_percent_of_the_mean_size": 69.6, "mean_absolute_difference_in_changes_between_members_as_percent_of_their_mean_size": 63.2}}}]}